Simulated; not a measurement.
{"material": "amorphous SiO₂/largely crystalline HfO₂ with an oxide layer of 50% Pb and 50% Ti", "family": "dipole layers between amorphous silica and largely crystalline hafnia", "design": {"dopant": "Ti", "codopant": "Pb", "share": 50}, "added_cations_1e14_per_cm2": {"Pb": 3.63, "Ti": 3.63}, "method": "Learned potentials made this structure. NEP89 quenched the two films, and PET-MAD relaxed them, and then, with every mass set to 25 u, melted the middle of the stack at 5000 K, held it at 3200 K for 4.5 ps, cooled it to 1400 K in 9 ps and then to 100 K, and relaxed it. r²SCAN at 500 eV (PAW, Γ point, dipole correction) then relaxed it for up to 12 steps, towards 0.12 eV/Å. Atoms tagged 0 stayed where the potentials put them, and those tagged 2 moved as one body. The undoped stacks' and crystalline oxides' values were calculated beforehand in the DFT code, with the same PAW files. A threshold shift is the vacuum step of a blank, which is the same stack with a layer of HfO₂, less this stack's.", "check_against_measurements": "This method missed its check: for six elements, differences between mean shifts were 0.32 V off, where 0.25 was allowed and predicting no change gives 0.44. That supports a large change's direction, and not its size. The other quantities are unchecked. No measured shift was compared for Pb. Measured with Ti alone, in other stacks: about +0.25 V for 1 nm of its oxide (Maeng et al., Applied Physics Letters 96, 082905, 2010).", "limits": "There is no silicon channel, gate metal or fixed charge, and the layer was put at the interface by hand. The potentials have no explicit long-range electrostatics. PET-MAD's energies favour large dipoles more than r²SCAN's do, so it probably exaggerates differences between layers. The slab's free faces can set its gap. The melt's height is fixed by an assumed volume for each oxide, which the added thickness mostly repeats.", "note": "This is one small glass. Its step scatters from glass to glass by 0.6 to 1.2 V, depending on the layer, so only the mean of many is a prediction. A state's shares are as the DFT code divides it among the atoms, and another division would give other shares.", "zero_of_the_shifts": "The blank only adds HfO₂ to HfO₂, which should shift nothing, yet its vacuum step lies 0.26 ± 0.05 V from that of the stack with no layer, for an unknown cause. So the zero of these shifts is unsure by about that much, and those from the blank were mostly more negative than the measured ones.", "threshold_shift_of_all_cells_V": {"mean": -0.456, "standard_error": 0.061, "cells": 127, "mean_from_the_stack_with_no_layer": -0.196}, "r2SCAN": {"vacuum_step_hafnia_less_silica_eV": -0.813, "slab_gap_eV": 3.265, "highest_filled_state_shares": {"O": 0.95, "Si": 0.0, "Hf": 0.05, "Ti": 0.0, "Pb": 0.0}, "lowest_empty_state_shares": {"O": 0.21, "Si": 0.01, "Hf": 0.01, "Ti": 0.76, "Pb": 0.01}, "threshold_shift_V": -1.048, "largest_force_left_eV_per_angstrom": 0.095, "dopants": {"Pb": {"effective_coordination_number": 3.66, "oxygen_bond_angstrom": 2.385, "share_of_its_oxygens_on_Si": 0.29, "share_of_its_oxygens_on_Hf": 0.5}, "Ti": {"effective_coordination_number": 3.91, "oxygen_bond_angstrom": 1.823, "share_of_its_oxygens_on_Si": 0.36, "share_of_its_oxygens_on_Hf": 0.36}}, "Si_O_Si_bridges": 44, "oxygens_on_one_Si": 8, "O_O_bonds": 0}, "structure_from_the_learned_potentials": {"cell_angstrom": [10.5, 10.5, 29.0], "elements": "O O O O Si O Si O O O O O Si O O Si Si Si O Si Si O O O Si O Si O O Si O O O Si O O O O O Si Si O O Si O O O O O Si Si O O O O O O Si Si O Si O O O Si Si O O Si O O Si O Hf Hf O O O O O O O O O O O O Hf O O Hf Hf O O O Hf Hf O O Hf O Hf Hf O Hf Hf Hf Hf O O Hf O Hf O O O O O O O O O O Hf O O O O Hf Hf Hf Hf O O O O Hf O Hf O O Hf O O Ti Pb Pb Ti O O O Ti O O O O O O O O Ti Pb O Pb", "tags": "01001111001000010100011011110001001000001110110010001011111100011010110121211222221112211222122211121112112111222212111121112122211212222221211111111111111111111111", "positions_angstrom": [[7.958, 3.794, 7.554], [6.263, 8.611, 9.909], [5.118, 6.359, 5.254], [9.864, 5.05, 6.003], [2.916, 9.629, 9.471], [0.783, 2.739, 9.742], [3.836, 3.009, 10.733], [7.021, 2.658, 11.677], [9.252, 0.925, 7.705], [0.346, 1.408, 5.572], [4.943, 1.791, 10.403], [6.62, 9.999, 7.568], [1.799, 3.466, 8.516], [5.679, 4.941, 7.342], [5.818, 0.955, 5.395], [1.617, 7.948, 11.36], [1.825, 1.175, 6.25], [6.312, 8.97, 11.479], [1.164, 7.209, 6.46], [4.845, 2.131, 5.945], [5.746, 4.946, 5.71], [6.521, 3.968, 9.585], [8.615, 1.316, 16.513], [1.703, 10.051, 6.255], [0.855, 1.233, 10.498], [2.317, 4.586, 13.83], [8.151, 6.649, 11.897], [9.018, 6.632, 13.276], [5.318, 7.782, 7.583], [0.31, 5.913, 7.034], [3.46, 8.271, 5.909], [2.18, 0.464, 9.97], [8.858, 8.914, 8.734], [5.643, 9.071, 8.517], [2.96, 8.546, 10.669], [2.117, 8.838, 8.334], [7.311, 4.863, 5.245], [4.976, 3.59, 5.193], [1.847, 2.175, 7.538], [2.095, 8.552, 6.735], [9.605, 7.545, 9.347], [1.465, 10.475, 14.579], [7.516, 0.81, 9.707], [9.296, 1.217, 6.076], [7.615, 8.2, 12.035], [3.214, 3.649, 9.307], [4.357, 10.012, 8.834], [9.771, 6.56, 8.06], [8.756, 6.634, 10.398], [6.4, 3.652, 8.026], [5.002, 7.804, 5.983], [8.697, 2.614, 5.499], [0.488, 7.755, 10.201], [8.28, 0.032, 5.526], [1.112, 9.018, 12.429], [9.543, 9.756, 13.784], [3.999, 6.623, 14.151], [8.848, 0.083, 9.02], [6.465, 1.349, 10.856], [5.08, 8.315, 12.268], [6.719, 10.214, 5.93], [3.318, 1.574, 5.672], [5.481, 2.404, 7.455], [0.578, 1.059, 12.167], [0.505, 10.265, 13.259], [8.514, 4.124, 6.057], [10.078, 0.34, 10.027], [6.064, 8.851, 5.306], [6.384, 4.103, 11.191], [7.099, 5.389, 11.88], [1.253, 4.799, 7.767], [2.473, 6.186, 13.712], [6.135, 2.527, 21.983], [6.747, 9.549, 19.69], [7.6, 2.525, 23.376], [5.384, 7.809, 20.168], [8.094, 4.06, 19.524], [0.882, 6.028, 21.986], [0.882, 9.532, 21.983], [0.885, 2.531, 21.993], [8.858, 9.541, 21.785], [3.646, 7.781, 23.742], [5.442, 0.774, 20.234], [7.818, 7.823, 19.875], [5.218, 9.594, 18.268], [6.452, 4.273, 23.805], [3.609, 9.542, 21.786], [9.423, 0.671, 18.254], [5.766, 2.369, 18.26], [3.644, 4.279, 23.752], [5.022, 7.776, 22.276], [7.605, 6.024, 23.374], [0.392, 4.173, 20.062], [1.207, 7.78, 23.795], [8.86, 2.528, 21.794], [5.016, 0.778, 22.275], [4.636, 4.3, 18.187], [6.347, 0.046, 11.83], [0.116, 2.763, 14.5], [10.266, 0.781, 22.278], [0.097, 0.796, 20.164], [4.3, 7.706, 18.472], [1.333, 9.428, 19.84], [6.458, 7.776, 23.801], [1.796, 6.483, 16.731], [4.198, 0.979, 18.589], [7.605, 9.529, 23.372], [1.383, 2.428, 19.736], [9.198, 7.844, 16.04], [0.138, 2.415, 18.15], [2.354, 6.028, 23.372], [6.132, 9.527, 21.986], [2.353, 2.529, 23.38], [8.892, 4.28, 23.749], [5.533, 4.291, 20.116], [1.201, 0.778, 23.804], [7.935, 0.916, 19.628], [2.709, 8.128, 19.444], [10.384, 8.056, 20.157], [0.258, 9.627, 18.085], [8.892, 0.777, 23.75], [6.785, 8.054, 14.651], [5.264, 4.0, 16.327], [7.114, 5.931, 19.81], [6.449, 0.778, 23.801], [2.559, 0.617, 19.622], [3.643, 0.781, 23.748], [1.204, 4.282, 23.807], [10.27, 7.781, 22.273], [6.9, 2.562, 19.979], [9.322, 7.94, 18.378], [10.268, 4.277, 22.281], [3.374, 0.661, 16.754], [8.859, 6.03, 21.789], [8.897, 7.782, 23.742], [3.612, 6.026, 21.789], [2.354, 9.532, 23.37], [3.61, 2.533, 21.794], [5.017, 4.274, 22.28], [3.389, 5.88, 17.812], [6.133, 6.024, 21.99], [10.055, 4.65, 18.237], [3.152, 2.936, 18.682], [1.509, 6.899, 14.8], [8.689, 8.182, 14.419], [7.133, 5.434, 15.978], [2.097, 3.004, 15.534], [2.814, 9.828, 15.7], [5.846, 6.086, 18.219], [2.026, 6.598, 12.175], [2.625, 2.604, 11.682], [5.069, 8.097, 14.037], [8.927, 4.119, 16.627], [8.09, 9.539, 18.1], [0.386, 6.601, 18.039], [8.496, 6.078, 18.258], [2.967, 8.305, 16.757], [1.152, 4.574, 16.815], [4.786, 4.154, 11.46], [7.538, 3.134, 14.605], [9.06, 2.74, 15.448], [0.76, 3.734, 12.394], [4.236, 9.589, 14.631], [6.031, 1.928, 15.692]]}, "structure_after_r2SCAN": {"cell_angstrom": [10.5, 10.5, 29.0], "elements": "O O O O Si O Si O O O O O Si O O Si Si Si O Si Si O O O Si O Si O O Si O O O Si O O O O O Si Si O O Si O O O O O Si Si O O O O O O Si Si O Si O O O Si Si O O Si O O Si O Hf Hf O O O O O O O O O O O O Hf O O Hf Hf O O O Hf Hf O O Hf O Hf Hf O Hf Hf Hf Hf O O Hf O Hf O O O O O O O O O O Hf O O O O Hf Hf Hf Hf O O O O Hf O Hf O O Hf O O Ti Pb Pb Ti O O O Ti O O O O O O O O Ti Pb O Pb", "tags": "01001111001000010100011011110001001000001110110010001011111100011010110121211222221112211222122211121112112111222212111121112122211212222221211111111111111111111111", "positions_angstrom": [[7.958, 3.794, 7.554], [6.266, 8.616, 9.903], [5.118, 6.359, 5.254], [9.864, 5.05, 6.003], [2.894, 9.682, 9.456], [0.756, 2.787, 9.703], [3.835, 3.043, 10.738], [7.042, 2.664, 11.649], [9.252, 0.925, 7.705], [0.346, 1.408, 5.572], [4.933, 1.817, 10.407], [6.62, 9.999, 7.568], [1.799, 3.466, 8.516], [5.679, 4.941, 7.342], [5.818, 0.955, 5.395], [1.556, 8.058, 11.346], [1.825, 1.175, 6.25], [6.258, 8.995, 11.466], [1.164, 7.209, 6.46], [4.845, 2.131, 5.945], [5.746, 4.946, 5.71], [6.52, 3.972, 9.58], [8.158, 1.734, 16.302], [1.703, 10.051, 6.255], [0.811, 1.289, 10.442], [2.176, 4.783, 13.893], [8.121, 6.683, 11.902], [8.933, 6.727, 13.308], [5.318, 7.782, 7.583], [0.31, 5.913, 7.034], [3.46, 8.271, 5.909], [2.153, 0.534, 9.913], [8.858, 8.914, 8.734], [5.643, 9.071, 8.517], [2.912, 8.648, 10.687], [2.117, 8.838, 8.334], [7.311, 4.863, 5.245], [4.976, 3.59, 5.193], [1.847, 2.175, 7.538], [2.095, 8.552, 6.735], [9.596, 7.553, 9.34], [1.223, 10.726, 14.459], [7.503, 0.814, 9.687], [9.296, 1.217, 6.076], [7.552, 8.222, 12.029], [3.214, 3.657, 9.301], [4.357, 10.012, 8.834], [9.771, 6.56, 8.06], [8.757, 6.671, 10.418], [6.4, 3.652, 8.026], [5.002, 7.804, 5.983], [8.697, 2.614, 5.499], [0.48, 7.789, 10.161], [8.28, 0.032, 5.526], [0.998, 9.171, 12.349], [9.355, 9.923, 13.583], [3.814, 6.906, 14.221], [8.829, 0.079, 9.01], [6.457, 1.365, 10.838], [4.992, 8.379, 12.222], [6.719, 10.214, 5.93], [3.318, 1.574, 5.672], [5.481, 2.404, 7.455], [0.482, 1.223, 12.085], [0.334, 10.42, 13.129], [8.514, 4.124, 6.057], [10.072, 0.339, 9.995], [6.064, 8.851, 5.306], [6.396, 4.111, 11.189], [7.102, 5.408, 11.858], [1.253, 4.799, 7.767], [2.317, 6.383, 13.754], [5.609, 2.974, 21.816], [6.282, 9.999, 19.515], [7.074, 2.972, 23.208], [4.89, 8.224, 20.009], [7.592, 4.506, 19.353], [0.356, 6.474, 21.819], [0.356, 9.979, 21.815], [0.359, 2.977, 21.825], [8.332, 9.987, 21.618], [3.12, 8.228, 23.574], [4.961, 1.215, 20.074], [7.32, 8.268, 19.72], [4.755, 10.018, 18.124], [5.926, 4.72, 23.638], [3.083, 9.988, 21.619], [8.946, 1.099, 18.059], [5.284, 2.811, 18.105], [3.118, 4.726, 23.585], [4.496, 8.222, 22.109], [7.079, 6.471, 23.207], [-0.133, 4.587, 19.903], [0.681, 8.227, 23.627], [8.334, 2.975, 21.626], [4.49, 1.224, 22.108], [4.145, 4.726, 18.019], [6.328, 0.068, 11.808], [-0.326, 3.156, 14.34], [9.74, 1.227, 22.11], [-0.406, 1.242, 19.996], [3.828, 8.124, 18.317], [0.846, 9.884, 19.69], [5.932, 8.222, 23.634], [1.282, 6.934, 16.664], [3.733, 1.42, 18.439], [7.079, 9.976, 23.204], [0.883, 2.863, 19.578], [9.05, 8.174, 15.918], [-0.309, 2.83, 17.958], [1.828, 6.474, 23.204], [5.606, 9.974, 21.819], [1.827, 2.976, 23.213], [8.366, 4.726, 23.581], [5.032, 4.73, 19.955], [0.675, 1.224, 23.637], [7.447, 1.378, 19.412], [2.195, 8.577, 19.211], [9.894, 8.515, 20.016], [-0.212, 10.062, 17.936], [8.366, 1.224, 23.583], [6.614, 8.34, 14.568], [4.74, 4.377, 16.161], [6.596, 6.388, 19.635], [5.923, 1.224, 23.633], [2.064, 1.058, 19.421], [3.117, 1.227, 23.581], [0.678, 4.728, 23.639], [9.744, 8.227, 22.106], [6.411, 3.011, 19.826], [8.859, 8.359, 18.256], [9.742, 4.724, 22.113], [3.105, 1.089, 16.54], [8.333, 6.477, 21.622], [8.371, 8.228, 23.575], [3.086, 6.472, 21.622], [1.828, 9.979, 23.203], [3.084, 2.979, 21.627], [4.491, 4.721, 22.113], [2.878, 6.297, 17.682], [5.607, 6.47, 21.822], [9.522, 5.094, 18.099], [2.661, 3.368, 18.515], [1.248, 7.149, 14.684], [8.529, 8.375, 14.29], [6.598, 5.725, 15.706], [1.541, 3.322, 15.638], [2.632, 10.194, 15.517], [5.346, 6.51, 18.028], [1.959, 6.723, 12.175], [2.62, 2.689, 11.696], [4.888, 8.373, 14.003], [8.435, 4.516, 16.461], [7.625, 9.962, 17.923], [-0.096, 6.996, 18.022], [7.985, 6.53, 18.096], [2.609, 8.709, 16.574], [0.62, 5.05, 16.686], [4.8, 4.177, 11.456], [7.046, 3.588, 14.419], [8.59, 3.169, 15.245], [0.759, 3.925, 12.307], [4.075, 9.925, 14.464], [5.552, 2.309, 15.512]]}, "run_times": ["melt and quench of 2 cells with the learned potential PET-MAD, 64 runs (164 atoms): 3,334 to 6,077 s each on 4 vCPUs (AMD EPYC).", "r²SCAN relaxation, 127 runs (164 atoms): 115 to 1,108 s each on 16 vCPUs (AMD EPYC, Intel Xeon).", "HSE06 single point, 4 runs (164 atoms): 477 to 693 s each on 16 vCPUs (AMD EPYC)."]}